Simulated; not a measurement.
{"formula": "Zr2PdAu3Al2", "space_group": "P3m1", "property": "Mössbauer parameters", "of": {"nucleus": "197Au"}, "method": {"name": "r²SCAN", "program": "dft", "known_error": "Those of linear gold(I) were 11 to 38% too small, and those of square-planar gold(III) up to 1.9 mm/s off, most of all where the measured one is near zero."}, "notes": ["Spin–orbit coupling is left out, which can move the gradients at and beside Au. In our tests it moved some heavy elements' by next to nothing, and Bi's in Bi₂Se₃ by over half.", "The line was fitted to shifts from −1.47 to +2.45 mm/s, so one outside that range may be further off."], "structure": {"cell": {"a": 4.405, "c": 8.62}, "sites": [["Zr", "1a", 0, 0, 0], ["Zr", "1b", "1/3", "2/3", 0.4962], ["Pd", "1a", 0, 0, 0.3269], ["Au", "1a", 0, 0, 0.6533], ["Au", "1b", "1/3", "2/3", 0.1674], ["Au", "1b", "1/3", "2/3", 0.8403], ["Al", "1c", "2/3", "1/3", 0.2647], ["Al", "1c", "2/3", "1/3", 0.7461]], "relaxed_in": "r²SCAN", "starting_structure": "a calculated one from the Open Quantum Materials Database"}, "values": {"sites": {"Au1": {"isomer_shift_mm_per_s": null, "quadrupole_splitting_mm_per_s": -0.29, "Vzz_1e21_V_per_m2": -2.73, "asymmetry": 0, "Vzz_axis": "along c (towards a neighbouring Pd)"}, "Au2": {"isomer_shift_mm_per_s": null, "quadrupole_splitting_mm_per_s": 0.57, "Vzz_1e21_V_per_m2": 5.37, "asymmetry": 0, "Vzz_axis": "along c (along its bonds to Au and Zr)"}, "Au3": {"isomer_shift_mm_per_s": null, "quadrupole_splitting_mm_per_s": -0.06, "Vzz_1e21_V_per_m2": -0.59, "asymmetry": 0, "Vzz_axis": "along c (along its bonds to Au and Zr)"}}}, "ground_state": {"method": "r²SCAN", "program": "dft", "energy_above_hull_meV_per_atom": 49, "magnetic_order": "none"}, "notes_on_the_results": {"notes": ["The parameters are for atoms at rest. Velocities are for the γ ray of 77.3 keV. The splitting has the sign of eQVzz, for the ground level's tabulated quadrupole moment Q of +547 mb (Stone, IAEA, INDC(NDS)-0833, 2021). A site's number counts its element's sites in the structure's order.", "At Au1 the isomer shift comes out as +4.32 mm/s.", "At Au2 the isomer shift comes out as +4.13 mm/s.", "At Au3 the isomer shift comes out as +4.17 mm/s.", "By Löwdin's projections in the DFT code, Au1's d orbitals hold 9.54 electrons, and dxy + dx²−y² − (dxz + dyz)/2 − dz² is 0.00, with z along the axis of Vzz; Au2's d orbitals hold 9.51 electrons, and dxy + dx²−y² − (dxz + dyz)/2 − dz² is +0.02, with z along the axis of Vzz; Au3's d orbitals hold 9.54 electrons, and dxy + dx²−y² − (dxz + dyz)/2 − dz² is 0.00, with z along the axis of Vzz. These counts move charge from anions to cations, so they compare only between sites with like neighbours, and to about 0.03 electron. A positive imbalance makes Vzz more positive, but uneven p orbitals, which aren't counted, often outweigh it.", "The isomer shift is against a source in Pt, from the density at the nucleus by a straight line that is fitted to the measured shifts of 12 sites. It misses those by nearly a fifth of their range, so the shift isn't given as a value."]}, "run_times": {"this_property": ["r²SCAN single point with electric field gradients (8 atoms, 3,087 k-points): 3.6 min on 4 vCPUs (Intel Xeon).", "r²SCAN single point with electric field gradients on a coarser k-mesh as a check (8 atoms, 1,800 k-points): 70 s on 4 vCPUs (Intel Xeon).", "r²SCAN single point (8 atoms, 726 k-points): 34 s on 4 vCPUs (AMD EPYC).", "Together these used 21 vCPU-minutes."]}}